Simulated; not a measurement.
{"formula": "AlV2O4", "space_group": "I4_1/amd", "property": "surface energy and work function", "of": {"face": "(0 0 1)", "termination": "half a plane of V2O4, with Al at 1.02 Å beneath it as cut"}, "method": {"name": "r²SCAN on a slab", "program": "dft", "known_error": "In our r²SCAN tests on four faces of Fe and Ni, work functions were 0.25 to 1.0 eV too low, and Fe's mean surface energy matched measurement; other magnets' are untested."}, "notes": ["The slab was started in the crystal's magnetic order, and no other was tried at the face.", "The surface stress is rough: in our test on one face of a metal, it went from 0.8 to 1.9 N/m with the mesh and the thickness.", "The moments are sizes, for each element's outermost atoms, however deep those lie. Each is within a sphere whose radius is about 0.4 of its atom's shortest bond, so a change in that bond at the face changes the value by that alone.", "The cut leaves half of one plane on each side, and a face that ends in a whole plane can have very different values.", "The cut breaks 29.3 V–O (2.05 to 2.09 Å) bonds per nm², for the two new faces together.", "In r²SCAN+U (U = 1 eV on V) the crystal is a metal. Here it's relaxed and cut without the U, since our slabs can't be started from the orbitals that it fills with one. The slab's d or f electrons may still have settled in other orbitals than the crystal's, which isn't checked directly.", "The slab's atoms weren't shaken in DFT, so any distortion that orders the orbitals at the face may have been missed. In our tests with a U on six faces whose ions have a choice of orbitals, shaking lowered two surface energies, by 12 and 23%.", "The slab is bare and stoichiometric. A learned potential (PET-OMat) chose its cut and starting positions, from which r²SCAN relaxed it. A reconstruction may have been missed, and no other thickness was tried.", "The remaining notes are on the crystal's structure and ground state.", "Without a U, r²SCAN can turn an insulating oxide or halide with moments into a metal.", "r²SCAN can give a metal moments that are too large, or that the real one lacks, and can choose the wrong order."], "caution": "Some of these results are doubtful; see the notes after them.", "structure": {"origin_choice": 2, "cell": {"a": 5.847, "c": 8.2}, "sites": [["Al", "4a", 0, 0.75, 0.125], ["V", "8d", 0, 0, 0.5], ["O", "16h", 0, -0.0014, 0.2496]], "relaxed_in": "r²SCAN", "starting_structure": "a calculated one from the Materials Project", "slab": {"atoms": 42, "thickness_A": 12.3, "surface_cell": {"a": 5.85, "b": 5.85, "gamma": 89.1}}}, "values": {"surface_energy_J_per_m2": 2.0, "work_function_eV": 4.14, "tensile_surface_stress_averaged_over_directions_N_per_m": -0.4, "outer_atoms_move_out_from_slab_middle_A": {"O": 0.2, "V": -0.55}, "moment_within_spheres_of_topmost_atoms_μB": {"V": 0.87}, "their_moment_within_spheres_in_the_crystal_μB": {"V": 1.77}}, "ground_state": {"method": "r²SCAN", "program": "dft", "energy_above_hull_meV_per_atom": 0, "magnetic_order": "antiferromagnetic"}, "notes_on_the_results": {"notes": ["Relaxing forms new V–O bonds of 1.93 Å in place of severed ones.", "It moves V atoms by up to 1.5 Å, so the values are of a face that has rearranged, and may no longer end as it was cut.", "Another cut of this face gives 1.96 J/m², as the mean of its two sides.", "Another cut of this face gives 1.94 J/m².", "The remaining notes are on the crystal's structure and ground state.", "The crystal's structure is within 0.1 Å of space group Fd-3m.", "In its magnetic order, a distortion strains the crystal by up to 0.8%, which is averaged out in the structure that is given."]}, "run_times": {"this_property": ["The learned potential PET-OMat, first guess at the structure, which DFT may not use (14 atoms): 10 s on 4 vCPUs (AMD EPYC).", "The learned potential PET-OMat, screening and relaxations of candidate slabs, 4 runs: from 1.7 min (at most 96 atoms, 1 face) to 4.2 min (at most 96 atoms, 12 faces) on 16 vCPUs, summing to 10 min.", "r²SCAN relaxation in a fixed cell, with its SCF unconverged, 2 runs (spin-polarised, cell with vacuum): 24 min (84 atoms, 25 k-points) and 28 min (42 atoms, 49 k-points, 1 step) on 16 vCPUs (AMD EPYC).", "r²SCAN relaxation in a fixed cell, 2 runs (spin-polarised, cell with vacuum): 26 min (42 atoms, 49 k-points, 13 steps) and 2.8 h (84 atoms, 25 k-points, 11 steps) on 32 vCPUs (AMD EPYC).", "r²SCAN relaxation in a fixed cell, 5 runs (spin-polarised, cell with vacuum): from 10 min (42 atoms, 49 k-points, 10 steps) to 63 min (84 atoms, 25 k-points, 6 steps) on 16 vCPUs, summing to 2.8 h.", "r²SCAN single point, 13 runs (spin-polarised): from 69 s (14 atoms, 1,400 k-points) to 57 min (84 atoms, 49 k-points, cell with vacuum) on 16 vCPUs, summing to 2.6 h.", "r²SCAN single point with band energies (84 atoms, 49 k-points, bands at 16 k-points, spin-polarised, cell with vacuum): 52 min on 16 vCPUs (Intel Xeon).", "Together these used 220 vCPU-hours.", "These runs were for 7 cuts of its faces together."]}}